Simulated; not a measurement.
{"formula": "Zn2V3O8", "space_group": "R-3m", "property": "relaxed structure and formation energy", "method": {"name": "r²SCAN+U (U = 1 eV on V)", "program": "dft", "known_error": "On oxides and halides with a U in our tests, it missed measured formation enthalpies by 0.03 eV per atom and volumes by 1% on average. Its competing phases and elements may have used one too. Put on one zero, their energies agreed within 0.13 meV per atom in nine of ten, but about one magnetic run in fifty ended in another state."}, "notes": ["A learned potential took the relaxation's first steps, and DFT finished it. No distortion of lower symmetry was looked for, except any that an order of spins or orbitals brings, so the crystal may be unstable against one.", "The hull is built from a list of measured and predicted phases of these elements, in the same method. Most of those were relaxed by a learned potential and then loosely by DFT, which in a few left the potential's cell as it was.", "The energies of the metals with a U, and of O₂, F₂ and Cl₂, each have a shift that is fitted to measured formation enthalpies.", "A label such as O1 counts that element's sites, in the structure's order.", "The formation energy is relative to hcp Zn, V's fitted energy and O₂'s fitted energy.", "The relaxed crystal is itself among the listed phases, one from the Materials Project.", "Its gap is called direct or indirect in the zone of the magnetic cell, which is twice as large as the crystal's primitive cell and folds its bands.", "In our tests on six oxides and oxyhalides of Ti or V with one d electron, the gap in r²SCAN with a U was 0.1 to 0.7 eV too narrow in three, but about 0.8 too wide in the three whose measured gaps are only 0.1 to 0.2 eV.", "r²SCAN+U can choose the wrong magnetic order, or give one to a crystal that really has none.", "A U can give moments to a compound with one d electron that really has none, as it does the metal SrVO₃, and VO₂, whose ions really pair."], "caution": "Some of these results are doubtful; see the notes after them.", "values": {"formation_energy_eV_per_atom": -2.176, "energy_above_hull_meV_per_atom": 68, "band_gap_eV": 1.13, "gap_is_direct": false, "least_direct_gap_eV": 1.25, "density_g_per_cm3": 4.84, "volume_Å3_per_atom": 10.85, "magnetic_order": "antiferromagnetic", "kind_of_order_is_decided_in_this_method": true, "net_moment_μB_per_formula_unit": 0.0, "dimensions_of_bonding": 3, "is_polar": false, "nearest_neighbours_Å": {"V–O": 1.9, "Zn–O": 1.94}, "neighbours": {"Zn": "4 O (3 at 1.94 and 1 at 1.96 Å) [ZnO₄ tetrahedron]", "V": "6 O (4 at 1.90 and 2 at 2.01 Å) [VO₆ octahedron, angles 83 to 97°]", "O1": "1 Zn at 1.96 Å and 3 V at 2.01 Å", "O2": "2 V at 1.90 Å and 1 Zn at 1.94 Å"}, "shortest_distances_of_other_pairs_Å": {"V–V": 2.93, "Zn–V": 3.38, "Zn–Zn": 3.4}, "lowest_mixture_of_other_formulas": [{"formula": "Zn2V2O7", "space_group": "C2/c", "share_of_atoms": 0.564, "formation_energy_eV_per_atom": -2.153, "structure_is_from": "the Materials Project"}, {"formula": "ZnV2O4", "space_group": "I4_1/a", "share_of_atoms": 0.359, "formation_energy_eV_per_atom": -2.34, "structure_is_from": "the Materials Project"}, {"formula": "VO2", "space_group": "P2_1/c", "share_of_atoms": 0.077, "formation_energy_eV_per_atom": -2.465, "structure_is_from": "our own calculations"}], "energy_above_that_mixture_meV_per_atom": 68}, "structure": {"cell": {"a": 5.85, "c": 14.28}, "sites": [["Zn", "6c", 0, 0, 0.3809], ["V", "9d", 0.5, 0, 0.5], ["O", "6c", 0, 0, 0.2434], ["O", "18h", 0.1561, 0.8439, 0.0989]], "relaxed_in": "r²SCAN+U (U = 1 eV on V)", "before_relaxation": {"source": "a calculated one from the Alexandria database", "space_group": "R-3m", "cell": {"a": 5.963, "c": 14.485}, "sites": [["Zn", "6c", 0, 0, 0.382], ["V", "9d", 0.5, 0, 0.5], ["O", "6c", 0, 0, 0.2435], ["O", "18h", 0.156, 0.844, 0.0991]]}}, "notes_on_the_results": {"notes": ["Through its 4 O, Zn shares corners with 9 V. Through its 6 O, V shares edges with 4 V, and corners with 6 Zn.", "Another structure of this formula, one from the Materials Project in space group P31c, lies 40 meV per atom below the crystal. That structure has a formation energy of −2.216 eV per atom and 10.6 Å³ per atom, and is listed with 26 atoms in its primitive cell. On its own mesh of k-points, that structure's gap is 1.1 eV in r²SCAN+U (a full calculation may find another magnetic order, and a gap that differs by about 1 eV).", "Occupations of the d shells' natural orbitals, out of 1 for each spin, with U = 1 eV on V: V, majority 0.97, 0.37, 0.32, 0.24, 0.20 and minority 0.31, 0.28, 0.20, 0.15, 0.10.", "The electrons with a U may settle in several states, and this is the lowest that a search found in this cell."]}, "run_times": {"relaxation_and_ground_state": ["The learned potential PET-OMat, first guess at the structure, which DFT may not use (13 atoms): 8 s on 4 vCPUs (AMD EPYC).", "r²SCAN+U single point, 14 runs: from 6 s (26 atoms, 25 k-points, spin-polarised, light settings) to 23 s (13 atoms, 7×7×7 k-mesh, spin-polarised) on 4 vCPUs (AMD EPYC), summing to 3.4 min.", "r²SCAN+U single point, 2 runs (spin-polarised): 9 s (13 atoms, 400 k-points) and 12 s (26 atoms, 200 k-points) on 16 vCPUs (AMD EPYC).", "r²SCAN+U search for the lowest filling of the orbitals, 2 runs (16 k-points, spin-polarised, light settings): 10 s (26 atoms) and 21 s (13 atoms) on 4 vCPUs (AMD EPYC).", "r²SCAN+U relaxation (13 atoms, 4×4×4 k-mesh, spin-polarised, 6 steps): 17 s on 4 vCPUs (AMD EPYC).", "r²SCAN+U single point with band energies, 2 runs (26 atoms, 200 k-points, spin-polarised): 14 s (bands at 19 k-points) and 21 s (bands at 40 k-points) on 16 vCPUs (AMD EPYC).", "Together these used 32 vCPU-minutes."]}}